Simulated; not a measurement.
{"step": "Ir(chd)* → Ir(cyclo[CH2CHCHCHCHCH])* + H*", "abbreviations": {"chd": "1,3-cyclohexadiene, C6H8"}, "face": "Ir(111)", "about": "Part of a network of reactions for the thermal atomic layer deposition of Ir on itself. The slab was cut from the crystal at rev-vdW-DF2's lattice (a = 3.859 Å), and is 11.1 Å thick, with its lowest 67% of atoms held. In rev-vdW-DF2's tests of this slab with Cl, CO and an adatom, a finer k-mesh than the energies' moved an energy of adsorption by up to 0.02 eV (1.0%), a wider cell (where the site was the same) by 0.05 eV (2.3%), and more held layers by 0.06 eV (2.9%), where the percentages are of those energies' mean size.", "method": "Plane-wave PAW DFT in our DFT code. rev-vdW-DF2 made the structures and vibrations, from starts that learned potentials proposed, and r²SCAN+rVV10, optB88-vdW and RPBE are single points on those structures. optB88-vdW is close kin to rev-vdW-DF2, so their agreement shows little, and RPBE has no dispersion, so it binds large fragments too weakly. A star marks what is adsorbed. Each fragment is alone in its cell on a clean face, where a film that grows is crowded and rough. Energies are electronic, with no zero-point energy unless they say so. The slab is Ir96, with its lowest 64 atoms held, in a cell of 1.03 nm² by 30 Å, with a dipole correction. Its k-mesh is 2×2 shifted for structures and 3×3 shifted for energies, which are extrapolated from a Gaussian smearing of 0.2 eV. Each energy had a search for lower electronic states. rev-vdW-DF2's also tested for a magnet, and the other methods have spin only where it found one. Wavenumbers are with the slab held still, so by the reduced mass the stretch of a bond to one of its atoms is too low, by up to about half where that atom is much the lighter. Reactants and products are each at their lowest found, and apart, from runs that aren't among those timed here. Atoms count as bonded within 1.22 times the sum of their covalent radii plus 0.1 Å, and hollows of different stacking aren't told apart.", "search": "The learned potential PET-MAD began 18 scans and 40 guesses with the bonds half made, and refined the lowest, which it also tried at 24 other places. DFT tried 2 of the lowest paths, and a lower one may exist. Moves between sites and conformers are taken to be faster than the step. One calculator jumped between all these structures, which is the likely cause of any warning on its trajectory's energy.", "known_errors": ["Against 15 barriers of small molecules on Ru, Rh, Ir and NiAl, derived from measurements (three are those of functionals that match molecular beams, one of them RPBE), the mean absolute error was 0.41 eV (46% of the mean size) in rev-vdW-DF2, 0.50 (55%) in r²SCAN+rVV10, 0.35 (39%) in optB88-vdW and 0.16 (18%) in RPBE. On average rev-vdW-DF2 put the 7 from the gas 0.56 eV (77%) too low, the 5 splittings on the surface 0.29 eV (31%) too low and the 3 recombinations 0.28 eV (22%) too high. In rev-vdW-DF2, 29 differences between them of over 0.2 eV (0.87 on average) were 58% off, and 86% had the right sign. So rev-vdW-DF2 missed our pass mark (0.2 eV and 25%, with differences under 50% off and 85% right in sign). RPBE met it. Trends between faces are barely tested. No measured case had a halogen, a precursor or a large ligand, or was on Mo or a silicide.", "In all 26 whole reactions that were checked against tabulated enthalpies (of metal halides, carbonyls and RuO₄), all four methods put the way from the gaseous precursor to the film too far uphill, by a mean 1.6 to 1.9 eV a molecule (47% to 57% of the mean size). Their spread doesn't show this error, and how it's shared among the steps is unknown.", "A random 162 steps were searched again on PET-MAD alone, about three times as hard and from another seed. In rev-vdW-DF2 its top was over 0.1 eV lower (about 14% of a typical barrier) in 24, and that much higher in 11. Only 10 of the lower ones were converged saddles that lead to the products, and those were at most 0.5 eV lower.", "As a test of the program alone, VASP made r²SCAN+rVV10 single points on the same structures for 1099 steps of smaller fragments without spin. Its barriers differed from our DFT code's by a mean 0.004 eV (0.6% of their mean size), and by at most 0.03."], "outcome": "The top is a saddle that was converged on DFT's forces, with a negative curvature along its mode. DFT relaxations from its two sides gave the structures before and after it. Those could stop at 0.05 eV/Å, so either may be a shelf and no true minimum.", "top_above_the_reactants_eV": {"rev-vdW-DF2": 0.57, "r²SCAN+rVV10": 0.59, "optB88-vdW": 0.58, "RPBE": 0.87, "range": "0.30 eV, 46% of their mean size (0.02 eV without RPBE)"}, "reaction_energy_eV": {"rev-vdW-DF2": -0.08, "r²SCAN+rVV10": -0.14, "optB88-vdW": -0.04, "RPBE": 0.04, "range": "0.18 eV, of values near zero (0.10 eV without RPBE)", "signs": "differ, but only by RPBE's"}, "rates": {"about": "By transition-state theory, at kT/h over the highest in free energy of the top and the two sides, with no tunnelling, diffusion or count of equivalent paths. Where two fragments meet, a constant is per site, and is to be multiplied by both coverages. The adsorbate's atoms vibrate harmonically on a rigid slab, with imaginary modes and those under 50 cm⁻¹ raised to that, which understates the entropy of what is loosely bound.", "°C": [200, 300, 400], "forward": {"rev-vdW-DF2_zero_point_change_to_the_top_eV": -0.19, "rev-vdW-DF2_prefactor_over_the_top_at_300_°C_per_s": "1.4e+12", "log10_rate_constant_per_s": {"rev-vdW-DF2": [8.1, 8.8, 9.4], "r²SCAN+rVV10": [7.8, 8.7, 9.2], "optB88-vdW": [8.0, 8.8, 9.3], "RPBE": [4.9, 6.2, 7.2], "range": [3.2, 2.6, 2.2], "range_without_RPBE": [0.3, 0.1, 0.2]}}, "backward": {"rev-vdW-DF2_zero_point_change_to_the_top_eV": -0.07, "rev-vdW-DF2_prefactor_over_the_top_at_300_°C_per_s": "1.8e+12", "log10_rate_constant_per_s": {"rev-vdW-DF2": [6.0, 7.1, 7.9], "r²SCAN+rVV10": [5.2, 6.4, 7.3], "optB88-vdW": [6.4, 7.4, 8.2], "RPBE": [4.2, 5.6, 6.6], "range": [2.2, 1.8, 1.6], "range_without_RPBE": [1.2, 1.0, 0.9]}}}, "in_rev-vdW-DF2": {"apart": {"Ir(chd)*": "Ir to 3 Ir", "Ir(cyclo[CH2CHCHCHCHCH])*": "Ir to 3 Ir", "H*": "H to 1 Ir"}, "along_the_path": {"before": {"eV_against_the_top_on_the_structures_mesh": -0.47, "parting_C11–H13_Å": 1.11, "bonded": "Ir to 3 Ir"}, "top": {"eV_against_the_top_on_the_structures_mesh": 0.0, "parting_C11–H13_Å": 1.53, "bonded": "Ir to 3 Ir; H to 1 Ir"}, "after": {"eV_against_the_top_on_the_structures_mesh": -0.58, "parting_C11–H13_Å": 3.17, "bonded": "Ir to 3 Ir; H to 1 Ir"}}, "at_the_top": {"bonds_to_the_slab_Å": {"Ir1–Ir(s)": [2.45, 2.55, 2.65], "H13–Ir(s)": [1.71]}, "own_bonds_Å": {"Ir1–C2": 2.25, "Ir1–C4": 2.1, "C2–C4": 1.44, "Ir1–C6": 2.16, "C4–C6": 1.44, "C6–C8": 1.51, "C8–C11": 1.51, "C2–C14": 1.43, "C11–C14": 1.4}, "bader_charge_e": 0.26, "bader_charges_e": {"Ir1": 0.18, "C2": -0.08, "C4": -0.11, "C6": -0.08, "C8": 0.05, "C11": -0.03, "C14": -0.01}, "work_function_eV": {"clean": 5.75, "with_it": 4.34}, "d_band_centre_of_the_bonded_atoms_when_clean_eV": -2.13, "largest_move_of_a_slab_atom_Å": 0.12, "wavenumbers_cm-1": "559i 49 63 82 109 125 147 222 241 369 389 476 542 546 583 684 743 791 831 842 858 890 929 941 968 979 1078 1097 1129 1155 1265 1298 1302 1376 1383 1405 1426 1522 2869 2885 3049 3053 3070 3085 3099", "structure_Å": "Ir1 0.00 0.00 1.98; C2 -1.23 -0.51 3.81; H3 -1.30 -1.57 4.04; C4 0.00 0.20 4.08; H5 0.83 -0.28 4.59; C6 0.05 1.52 3.52; H7 1.01 2.06 3.58; C8 -1.19 2.39 3.49; H9 -1.27 2.95 4.44; H10 -1.08 3.15 2.70; C11 -2.45 1.59 3.27; H12 -3.40 2.11 3.40; H13 -2.67 1.68 1.75; C14 -2.42 0.21 3.48; H15 -3.33 -0.37 3.32; Ir(s) -1.51 -0.63 0.03; Ir(s) 1.38 -0.63 0.06; Ir(s) -0.07 1.80 0.04; Ir(s) -2.82 1.78 0.05"}}, "run_times": ["a search for a fragment's poses with the learned potential PET-MAD (111 atoms): 308 s on 16 vCPUs (AMD EPYC).", "a search for a step's saddles with the learned potential PET-MAD (111 atoms): 1,246 s on 16 vCPUs (AMD EPYC).", "rev-vdW-DF2 search for a saddle and its ends in our DFT code, with the learned potential PET-MAD choosing the steps (111 atoms): 1,100 s on 16 vCPUs (AMD EPYC).", "rev-vdW-DF2 relaxation of a slab in our DFT code (96 atoms): 58 s on 16 vCPUs (AMD EPYC).", "rev-vdW-DF2 single point on a slab in our DFT code, with a search for lower electronic states, 3 runs (96 to 111 atoms): 37 to 685 s each on 16 vCPUs (AMD EPYC).", "r²SCAN+rVV10 single point on a slab in our DFT code, with a search for lower electronic states, 2 runs (96 to 111 atoms): 249 to 276 s each on 16 vCPUs (AMD EPYC).", "optB88-vdW single point on a slab in our DFT code, with a search for lower electronic states, 2 runs (96 to 111 atoms): 70 to 73 s each on 16 vCPUs (AMD EPYC).", "RPBE single point on a slab in our DFT code, with a search for lower electronic states, 2 runs (96 to 111 atoms): 52 to 64 s each on 16 vCPUs (AMD EPYC).", "rev-vdW-DF2 force constants of an adsorbate by finite differences in our DFT code, 3 runs (111 atoms): 670 to 715 s each on 16 vCPUs (AMD EPYC)."]}